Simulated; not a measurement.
{"subject": "Diffusion of one Zn adatom at an A step (with a square microfacet) of Pd(111)", "series": ["Adatoms at an A step (with a square microfacet) of Pd(111), in which the adatom changes", "Zn adatoms at an A step (with a square microfacet) of metals' close-packed faces, in which the substrate's metal changes"], "substrate": "The cell has Pd₈₀ and one adatom, in 10.96 × 11.30 Å at 90°, and is 24.4 Å high. It was cut from the fcc crystal (a = 3.875 Å in PBEsol), with close-packed rows along x, and its lowest 40 atoms are held. The slab is the vicinal (3 2 2) face, whose straight steps have no kinks and lie only four or five rows apart. The clean slab was relaxed in each semilocal method, also from one random shake, which found nothing lower by over 0.02 eV. No other reconstruction was tried, whatever the real face does.", "method": {"PBEsol": "Plane-wave PAW in the DFT code, with a cutoff of 420 eV (the middle of a smooth one), 3 × 3 k-points centred on Γ, Gaussian smearing of 0.15 eV extrapolated to zero, and a dipole correction. Sites and saddles were run without spin, unless a test of each found a lower magnetic state. Each site and saddle is converged to 0.03 eV/Å on DFT's own forces, and each saddle's DFT curvature along its path is negative or nearly zero, unless a doubt says otherwise. Forces had an SCF tolerance of 1e-6 eV an atom, which is looser than the default. Each energy had the default, and the program's search for lower electronic states. In a magnetic slab that search keeps the order of the slab's moments.", "r²SCAN+rVV10": "Converged in the same way at its own lattice constant (+0.4%), with a cutoff of 450 eV. Its points began at PBEsol's, and it had no search of its own for other sites or paths.", "RPBE": "Converged in the same way at its own lattice constant (+2.7%), with a cutoff of 420 eV. PBEsol's points didn't give its barriers, so it had a search of its own, from those paths.", "search": "The learned potential PET-MAD-S v1.6.0 and then PET-OMAD-S v1.0.0, corrected to this case's 30 PBEsol points, proposed the structures. From 19 unlike places it found 7 sites and traced 4 paths between sites, and 3 exchanges with one surface atom, of which DFT followed the lowest if it came within about 0.6 eV of the hops. Every energy here is DFT's, but which sites a saddle joins, and the stability of each point in other directions, rest on that corrected potential.", "left_out": "The energies have no zero-point or thermal part, and no spin–orbit coupling. The cell is neutral, and the surface has no defects but those named."}, "known_errors": ["Against 5 measured barriers along steps, r²SCAN+rVV10's median error is 35% (0.27 eV), and against 10 measured Ehrlich–Schwoebel barriers it is 0.15 eV (120% of their mean size), with 0.68 eV the worst. PBEsol's are 39% and 136%, and RPBE's 30% and 98%. Always guessing the median measured value would err by 18% and 0.05 eV (44%), so both miss our marks. It was noticed afterwards that one measured descent probably counts from a trap at the step's brink. Counted so, r²SCAN+rVV10's median error falls to 0.10 eV (85%), which still misses. Real steps have kinks, at which descent can be easier. On flat faces, mostly of metals, r²SCAN+rVV10's barriers have a median error of 26% against 87 measurements, which misses our mark of 20%.", "Against 26 measured adsorption energies of metal atoms, nearly all on metals, r²SCAN+rVV10's median error is 26% (0.53 eV; always guessing the measured median gives 15%), and it binds too strongly in 21. That misses our mark of 10%.", "A harder search from other starts, begun on another potential, was made for 7 random cases of this sort (1 slower one had not ended, and may do worse). It changed none of 27 barriers by over 0.03 eV, and 1 more had a value in only one of the searches. Rearranged structures are only met by chance, and it met one over 0.1 eV below the usual search's lowest in none of those cases.", "In 4 random cases at steps, one more layer with a finer k-mesh and more vacuum changed barriers by a mean of 0.02 eV (4% of their mean size) and at most 0.05 eV, and adsorption energies by a mean of 0.01 eV (1% or less of their mean size) and at most 0.01 eV. It changed one case's Ehrlich–Schwoebel barriers by more, from +0.09 to -0.06 eV by a hop, and from -0.07 to -0.16 by exchange. Wider terraces weren't tried. "], "meanings": "An adsorption energy is from the clean slab and the free atom, and is negative where the atom binds. The terrace's hop runs along the step, between the first and second rows behind the edge's own. A barrier for descending counts from the lowest site at the brink, or from the terrace's if the brink has none. An Ehrlich–Schwoebel barrier is the descent's saddle less that of the terrace's hop. In an exchange the adatom takes the place of an atom of the edge, and pushes it out to the step's foot. Exchange on the terrace and along the foot isn't covered, though on some (100) faces it is the terrace's easier move.", "doubts": ["Some of these results are doubtful; see the notes after them."], "energies_eV": {"barrier for hopping on the terrace": {"PBEsol": 0.128, "r²SCAN+rVV10": 0.126, "RPBE": 0.107}, "barrier for hopping along the step's foot": {"PBEsol": 0.468, "r²SCAN+rVV10": 0.444, "RPBE": 0.389}, "barrier for descending by a hop": {"PBEsol": 0.376, "r²SCAN+rVV10": 0.416, "RPBE": 0.274}, "Ehrlich–Schwoebel barrier, by a hop": {"PBEsol": 0.285, "r²SCAN+rVV10": 0.351, "RPBE": 0.196}, "barrier for descending by exchange": {"PBEsol": 0.43, "r²SCAN+rVV10": 0.353, "RPBE": 0.356}, "Ehrlich–Schwoebel barrier, by exchange": {"PBEsol": 0.339, "r²SCAN+rVV10": 0.288, "RPBE": 0.279}, "energy at the step's foot, from the terrace": {"PBEsol": -0.826, "r²SCAN+rVV10": -0.829, "RPBE": -0.645}, "adsorption energy at the step's foot": {"PBEsol": -2.98, "r²SCAN+rVV10": -3.053, "RPBE": -1.996}}, "agreement_between_methods": ["The barrier for hopping along the step's foot spans 0.079 eV among these 3 methods, or 18% of their mean size.", "The adsorption energy at the step's foot spans 1.057 eV among these 3 methods, or 39% of their mean size.", "Of descent by a hop and descent by exchange, descent by a hop is lower in PBEsol and RPBE, while descent by exchange is lower in r²SCAN+rVV10.", "They agree on the sign of each energy that more than one of them gives."], "rates_per_second": {"about": "At 25, 100, 250 and 400 °C, for crossing one copy of that saddle from the site that its barrier counts from, by transition-state theory with no tunnelling or recrossing. Every method takes PBEsol's prefactors, which treat the adatom alone, on a held slab, as a quantum harmonic oscillator. The prefactors haven't been checked against measurements, and an error of 0.1 eV in a barrier changes a rate 49-fold at 25 °C and 5.6-fold at 400 °C.", "hopping on the terrace": {"prefactor": "2.2e12, 2.2e12, 2.2e12, 2.2e12 (from vibrations of 2.9, 3.0 and 5.6 THz at the site, and 3.9 and 5.7 THz across the saddle)", "note": "The barrier is under 3 kT from 250 °C in PBEsol, r²SCAN+rVV10 and RPBE. The motion is then no longer by separate hops, and the rate is only a scale.", "PBEsol": "1.5e10, 4.1e10, 1.3e11, 2.4e11", "r²SCAN+rVV10": "1.6e10, 4.3e10, 1.3e11, 2.5e11", "RPBE": "3.4e10, 7.8e10, 2.0e11, 3.4e11", "fastest_over_slowest": "2.3, 1.9, 1.6, 1.4"}, "hopping along the step's foot": {"prefactor": "4.5e12, 4.4e12, 4.4e12, 4.4e12 (from vibrations of 3.8, 4.1 and 5.1 THz at the site, and 3.2 and 5.7 THz across the saddle)", "PBEsol": "5.5e4, 2.1e6, 1.4e8, 1.4e9", "r²SCAN+rVV10": "1.4e5, 4.5e6, 2.3e8, 2.1e9", "RPBE": "1.2e6, 2.5e7, 7.9e8, 5.4e9", "fastest_over_slowest": "22, 12, 5.8, 3.9"}, "descending by a hop": {"prefactor": "2.4e12, 2.4e12, 2.4e12, 2.4e12 (from vibrations of 2.7, 2.9 and 5.5 THz at the site, and 3.5 and 5.2 THz across the saddle)", "PBEsol": "1.1e6, 2.0e7, 5.7e8, 3.7e9", "r²SCAN+rVV10": "2.2e5, 5.8e6, 2.3e8, 1.8e9", "RPBE": "5.6e7, 4.8e8, 5.5e9, 2.1e10", "fastest_over_slowest": "2.5e2, 83, 23, 12"}, "descending by exchange": {"prefactor": "2.2e12, 2.2e12, 2.2e12, 2.2e12 (assumed to be that for hopping on the terrace, so these rates may be tenfold off or more)", "PBEsol": "1.2e5, 3.4e6, 1.6e8, 1.3e9", "r²SCAN+rVV10": "2.4e6, 3.7e7, 8.7e8, 5.0e9", "RPBE": "2.1e6, 3.4e7, 8.1e8, 4.7e9", "fastest_over_slowest": "20, 11, 5.5, 3.8"}}, "sites_and_saddles_in_PBEsol": {"terrace site": {"nearest_neighbours_A": "3 Pd at 2.46", "distance_beyond_the_edge's_row_A": -3.05, "height_over_the_edge's_row_A": 1.96, "most_displaced_atom_of_the_slab": "Pd, by 0.06 Å", "adatom's_Bader_charge_e": 0.39, "adatom's_Hirshfeld_moment_muB": 0.0, "change_in_the_work_function_eV": -0.33, "atoms_around_the_adatom_A": "Zn 0.00 0.00 0.00; Pd -1.41 -1.11 -1.67; Pd 1.41 -1.11 -1.67; Pd 0.00 1.25 -2.12; Pd 0.00 -3.40 -1.30; Pd -2.75 1.21 -2.12; Pd 2.75 1.21 -2.12; Pd 0.00 -0.81 -4.02"}, "saddle on the terrace": {"energy_over_the_terrace_site_eV": 0.128, "nearest_neighbours_A": "1 Pd at 2.39, 1 Pd at 2.40", "distance_beyond_the_edge's_row_A": -3.46, "height_over_the_edge's_row_A": 1.96, "most_displaced_atom_of_the_slab": "Pd, by 0.12 Å", "adatom's_Bader_charge_e": 0.39, "adatom's_Hirshfeld_moment_muB": 0.0, "change_in_the_work_function_eV": -0.33, "adatom's_rough_share_of_the_motion_along_the_path": 0.96, "atoms_around_the_adatom_A": "Zn 0.00 0.00 0.00; Pd -0.71 -1.59 -1.64; Pd 0.75 0.86 -2.11; Pd -2.01 0.79 -1.98; Pd 2.04 -1.46 -1.55; Pd -0.66 3.11 -2.51; Pd -3.42 -1.51 -1.63; Pd 0.71 -3.82 -1.23; Pd 3.46 0.81 -2.06; Pd 0.70 -1.21 -3.96"}, "site at the brink": {"energy_over_the_terrace_site_eV": 0.036, "nearest_neighbours_A": "2 Pd at 2.46, 1 Pd at 2.48", "distance_beyond_the_edge's_row_A": -1.5, "height_over_the_edge's_row_A": 1.94, "most_displaced_atom_of_the_slab": "Pd, by 0.07 Å", "adatom's_Bader_charge_e": 0.37, "adatom's_Hirshfeld_moment_muB": 0.0, "change_in_the_work_function_eV": -0.33, "atoms_around_the_adatom_A": "Zn 0.00 0.00 0.00; Pd -1.40 0.45 -1.97; Pd 1.40 0.45 -1.97; Pd 0.00 -1.91 -1.57; Pd 0.00 2.73 -2.41; Pd -2.75 -1.86 -1.59; Pd 2.75 -1.86 -1.59"}, "saddle of the descent by a hop": {"energy_over_the_terrace_site_eV": 0.413, "nearest_neighbours_A": "2 Pd at 2.42", "distance_beyond_the_edge's_row_A": 1.06, "height_over_the_edge's_row_A": 1.67, "most_displaced_atom_of_the_slab": "Pd, by 0.06 Å", "adatom's_Bader_charge_e": 0.33, "adatom's_Hirshfeld_moment_muB": 0.0, "change_in_the_work_function_eV": -0.35, "adatom's_rough_share_of_the_motion_along_the_path": 0.97, "atoms_around_the_adatom_A": "Zn 0.00 0.00 0.00; Pd 1.42 0.69 -1.83; Pd -1.43 0.69 -1.83; Pd 0.00 2.98 -2.22; Pd 1.37 -1.41 -3.51; Pd -1.37 -1.41 -3.51"}, "saddle of the descent by exchange": {"energy_over_the_terrace_site_eV": 0.467, "nearest_neighbours_A": "1 Pd at 2.37, 1 Pd at 2.38, 1 Pd at 2.59, 1 Pd at 2.63", "distance_beyond_the_edge's_row_A": -0.73, "height_over_the_edge's_row_A": 1.29, "most_displaced_atom_of_the_slab": "Pd, by 1.15 Å, with its neighbours 1 Zn at 2.37, 1 Pd at 2.50, 1 Pd at 2.55, 1 Pd at 2.73, 1 Pd at 2.99 Å", "adatom's_Bader_charge_e": 0.39, "adatom's_Hirshfeld_moment_muB": 0.0, "change_in_the_work_function_eV": -0.17, "adatom's_rough_share_of_the_motion_along_the_path": 0.36, "atoms_around_the_adatom_A": "Zn 0.00 0.00 0.00; Pd -1.01 -1.92 -0.95; Pd 1.03 1.46 -1.58; Pd -1.74 1.25 -1.45; Pd 2.23 -0.92 -1.04; Pd 0.91 -0.77 -3.29; Pd -3.36 -0.93 -1.05; Pd -1.77 -0.78 -3.31; Pd -0.40 3.63 -1.96; Pd -0.41 1.58 -3.84"}, "site at the step's foot": {"energy_over_the_terrace_site_eV": -0.826, "nearest_neighbours_A": "2 Pd at 2.49, 2 Pd at 2.57, 1 Pd at 2.63", "distance_beyond_the_edge's_row_A": 2.23, "height_over_the_edge's_row_A": -0.15, "most_displaced_atom_of_the_slab": "Pd, by 0.11 Å", "adatom's_Bader_charge_e": 0.43, "adatom's_Hirshfeld_moment_muB": 0.0, "change_in_the_work_function_eV": -0.1, "atoms_around_the_adatom_A": "Zn 0.00 0.00 0.00; Pd 1.44 0.08 -2.03; Pd -1.44 0.08 -2.03; Pd -1.38 2.15 -0.25; Pd 1.38 2.15 -0.25; Pd 0.00 -2.19 -1.46; Pd 0.00 2.41 -2.55; Pd -2.75 -2.24 -1.55; Pd 2.75 -2.24 -1.55"}, "saddle along the step's foot": {"energy_over_the_terrace_site_eV": -0.358, "nearest_neighbours_A": "1 Pd at 2.39, 1 Pd at 2.62, 2 Pd at 2.64", "distance_beyond_the_edge's_row_A": 2.84, "height_over_the_edge's_row_A": -0.16, "most_displaced_atom_of_the_slab": "Pd, by 0.21 Å", "adatom's_Bader_charge_e": 0.42, "adatom's_Hirshfeld_moment_muB": 0.0, "change_in_the_work_function_eV": -0.15, "adatom's_rough_share_of_the_motion_along_the_path": 0.96, "atoms_around_the_adatom_A": "Zn 0.00 0.00 0.00; Pd 0.02 0.72 -2.27; Pd -1.34 -1.61 -1.57; Pd 0.02 2.62 -0.36; Pd 1.39 -1.61 -1.57; Pd -2.73 0.68 -2.06; Pd 2.78 0.68 -2.06; Pd -2.72 2.75 -0.39; Pd 2.76 2.75 -0.39; Pd 0.02 -3.94 -1.21"}}, "clean_surface": {"work_function_eV": {"PBEsol": 5.22, "r²SCAN+rVV10": 5.1, "RPBE": 4.89}, "largest_Hirshfeld_moment_of_an_atom_muB": {"PBEsol": 0.0, "r²SCAN+rVV10": 0.48, "RPBE": 0.37}}, "free_atom": {"moment_muB": {"PBEsol": 0.0, "r²SCAN+rVV10": 0.0, "RPBE": 0.0}}, "notes_on_the_results": {"doubts": ["The clean slab is magnetic in r²SCAN+rVV10 (up to 0.48 μB on an atom) and RPBE (up to 0.37 μB on an atom), but not in PBEsol. That magnetism may be an error of the functional, which its values then carry."]}, "run_times": ["r²SCAN+rVV10 relaxation of a bulk metal in the DFT code (1 atoms): 9 s on 8 vCPUs (AMD EPYC).", "r²SCAN+rVV10 relaxation of a clean slab (80 atoms): 2,208 s on 16 vCPUs (AMD EPYC).", "PBEsol relaxation of a bulk metal in the DFT code (1 atoms): 7 s on 8 vCPUs (AMD EPYC).", "PBEsol relaxation of a clean slab, 2 runs (80 atoms): 190 to 697 s each on 16 vCPUs (Intel Xeon).", "search for sites and paths on the learned potential PET-MAD-S v1.6.0 (81 atoms): 280 s on 8 vCPUs (AMD EPYC).", "PBEsol single points that steer the search in the DFT code, 4 runs (81 atoms): 15 to 27 s each on one H100.", "search for sites and paths on the learned potential PET-OMAD-S v1.0.0, corrected to the DFT points so far, 5 runs (81 atoms): 110 to 231 s each on 8 vCPUs (AMD EPYC, Intel Xeon).", "PBEsol points that settle a minimum, and its search for lower states, in the DFT code, 3 runs (81 atoms): 31 to 45 s each on one H100.", "PBEsol points that settle a saddle, and its search for lower states, in the DFT code, 4 runs (81 atoms): 31 to 41 s each on one H100.", "PBEsol single point of a clean slab, with the search for lower states, in the DFT code (80 atoms): 1,566 s on 16 vCPUs (Intel Xeon).", "PBEsol states of a free atom in the DFT code (1 atoms): 11 s on 8 vCPUs (AMD EPYC).", "PBEsol single points for the adatom's vibrations in the DFT code, 6 runs (81 atoms): 19 to 28 s each on one H100.", "r²SCAN+rVV10 single point of a clean slab, with the search for lower states, in the DFT code (80 atoms): 817 s on 16 vCPUs (Intel Xeon 6975P-C).", "r²SCAN+rVV10 states of a free atom in the DFT code (1 atoms): 23 s on 8 vCPUs (AMD EPYC).", "r²SCAN+rVV10 points that settle a minimum, and its search for lower states, in the DFT code, 3 runs (81 atoms): 38 to 41 s each on one H100.", "r²SCAN+rVV10 points that settle a saddle, and its search for lower states, in the DFT code, 4 runs (81 atoms): 48 to 65 s each on one H100.", "RPBE relaxation of a bulk metal in the DFT code (1 atoms): 12 s on 8 vCPUs (AMD EPYC).", "RPBE relaxation of a clean slab, 2 runs (80 atoms): 157 to 721 s each on 16 vCPUs (AMD EPYC 9755).", "RPBE single point of a clean slab, with the search for lower states, in the DFT code (80 atoms): 716 s on 16 vCPUs (AMD EPYC 9755).", "RPBE states of a free atom in the DFT code (1 atoms): 7 s on 8 vCPUs (AMD EPYC).", "RPBE points that settle a minimum, and its search for lower states, in the DFT code, 3 runs (81 atoms): 33 to 39 s each on one H100.", "RPBE points that settle a saddle, and its search for lower states, in the DFT code, 5 runs (81 atoms): 39 to 85 s each on one H100.", "RPBE single points that steer the search in the DFT code, 5 runs (81 atoms): 12 to 24 s each on one H100."]}